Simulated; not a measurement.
{"formula": "CaZnSbH", "space_group": "P3m1", "property": "spin–orbit splittings at the band edges", "method": {"name": "r²SCAN with spin–orbit coupling", "program": "dft", "known_error": "In our tests on 11 semiconductors with no atom heavier than tellurium, r²SCAN's split-off energies were typically 5% under the measured ones (in Carrier and Wei, arXiv:cond-mat/0403409), while its gaps are usually too narrow, and its spin splittings have had only one test against measurement (Sakano et al., arXiv:1205.3005)."}, "notes": ["The bands, and so the gap, were made self-consistent with spin–orbit coupling, with no atom moved.", "Coordinates of k are in the reciprocal axes of the conventional cell.", "The remaining notes are on the crystal's structure and ground state.", "The gap in r²SCAN is typically 20 to 30% too narrow, by our tests.", "With spin–orbit coupling a gap in r²SCAN is usually too narrow, so it needn't be nearer the real one than the gap without."], "values": {"r²SCAN_gap_without_the_coupling_eV": 1.35, "r²SCAN_gap_with_the_coupling_eV": 1.14, "valence_top_at": "A", "conduction_bottom_at": "near k = (0.46, 0, 0.2)", "valence_split_off_energy_eV": 0.53, "valence_spin_splitting_meV": 0, "valence_spin_splitting_coefficient_α_eV_Å": "under 0.05", "conduction_spin_splitting_meV": 6}, "structure": {"cell": {"a": 4.332, "c": 4.825}, "sites": [["Ca", "1a", 0, 0, 0], ["Zn", "1b", "1/3", "2/3", 0.3966], ["Sb", "1c", "2/3", "1/3", 0.5559], ["H", "1b", "1/3", "2/3", 0.0502]], "relaxed_in": "r²SCAN", "starting_structure": "a calculated one from the Alexandria database"}, "ground_state": {"method": "r²SCAN", "program": "dft", "energy_above_hull_meV_per_atom": 0, "magnetic_order": "none"}, "notes_on_the_results": {"notes": ["Without the coupling, the valence edge at A has three levels within 128 meV. With it, the second pair of levels there lies 150 meV lower than the first, and the third 616 meV lower. That fits one threefold level which the crystal field has split, with a split-off energy of 531 meV, though the levels' orbitals weren't examined.", "Without the coupling, the conduction edge isn't a threefold level that lies clear of the other bands, so it gets no split-off energy.", "Spins at the valence edge: the band's two branches lie within 1 meV of each other. Near A they have no splitting that is linear in k, or one with a coefficient under 0.05 eV Å. The fit gives about 0.009, which is too small to be resolved here.", "Spins at the conduction edge: the band's two branches lie 5.8 meV apart. The edge is a valley away from the k-points at which time reversal makes them meet, so it has no linear coefficient. Of such points the band comes nearest to the edge at M, 141 meV higher, near which its branches part by 2αk, with α of 0.13 eV Å along [0 1 0] and next to nothing across it."]}, "run_times": {"this_property": ["r²SCAN+SOC single point with band energies (4 atoms, 135 k-points, with a search for the band edges over many further k-points): 24 s on 4 vCPUs (Intel Xeon)."]}}